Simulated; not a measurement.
{"formula": "Mg2RhHg2", "space_group": "I4/mmm", "property": "electric field gradients and quadrupole couplings", "method": {"name": "r²SCAN", "program": "dft", "known_error": "These runs use's own PAW data, which differ from the ground state's."}, "notes": ["The gradients are for atoms at rest. Vzz is the tensor's principal value of largest size. A coupling is the size of eQVzz/h, for the isotope's tabulated quadrupole moment Q (Stone, IAEA, INDC(NDS)-0833, 2021).", "Spin–orbit coupling is left out, which can move the gradients at and beside Hg. In our tests it moved some heavy elements' by next to nothing, and Bi's in Bi₂Se₃ by over half.", "We haven't compared a gradient at Hg with measurement, so the known error doesn't cover it."], "caution": "Some of these results are doubtful; see the notes after them.", "values": {"sites": {"Mg": {"Vzz_1e21_V_per_m2": 0.71, "asymmetry": 0.0, "isotope": "25Mg", "quadrupole_coupling_size_MHz": 3.41, "highest_NQR_line_MHz": 1.02}, "Rh": {"Vzz_1e21_V_per_m2": 7.08, "asymmetry": 0.0}, "Hg": {"Vzz_1e21_V_per_m2": -4.21, "asymmetry": 0.0, "Vzz_axis": "along c", "isotope": "201Hg", "quadrupole_coupling_size_MHz": 39.4, "highest_NQR_line_MHz": 19.7}}}, "structure": {"cell": {"a": 3.178, "c": 18.629}, "sites": [["Mg", "4e", 0, 0, 0.4218], ["Rh", "2a", 0, 0, 0], ["Hg", "4e", 0, 0, 0.1869]], "relaxed_in": "r²SCAN", "starting_structure": "a calculated one from the Alexandria database"}, "ground_state": {"method": "r²SCAN", "program": "dft", "energy_above_hull_meV_per_atom": 12, "magnetic_order": "none"}, "notes_on_the_results": {"notes": ["At Hg, a coarser mesh of k-points changes the gradient by 5%.", "At Mg and Rh, a coarser mesh of k-points may change the gradient by up to a quarter, or by 0.04 × 10²¹ V/m² where it is small."]}, "run_times": {"this_property": ["r²SCAN single point with electric field gradients (5 atoms, 5,400 k-points): 25 s on 4 vCPUs (Intel Xeon).", "r²SCAN single point with electric field gradients on a coarser k-mesh as a check (5 atoms, 2,048 k-points): 7 s on 4 vCPUs (AMD EPYC).", "Together these used 2.1 vCPU-minutes."]}}